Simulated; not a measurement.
{"formula": "LiTmSiO4", "space_group": "Pnma", "property": "lattice thermal conductivity", "of": {"temperature_K": 600}, "method": {"name": "the phonons' Boltzmann equation with three-phonon, four-phonon and isotope scattering, and wave-like tunnelling between branches, on forces from r²SCAN", "program": "Our DFT code, phono3py 4.13 and FourPhonon 1.3, with our own scripts for the force constants", "known_error": "In our tests near 300 K, some in PBEsol, crystals that were too anharmonic for this method or had imaginary modes came out at 0.3 to 4 times the measured value."}, "notes": ["The crystal is taken as perfectly ordered, and any mixing of its elements on one kind of site, as in a solid solution, would usually lower the conductivity, and greatly if their masses differ widely.", "An element's sites are numbered in the order in which the structure lists them.", "Wavevectors q are in the reciprocal axes of the conventional cell.", "Our tests of these vibrations against measurement had no crystal with a partly filled 4f shell in the core.", "The remaining notes are on the crystal's structure and ground state.", "A real form can lie above another if it is made at high pressure or temperature. DFT can also misrank two forms, as r²SCAN puts rutile above anatase, and hcp Co above bcc.", "Tm is calculated as trivalent, with its 4f electrons held in the core, so their moment and levels are left out. Its PAW file is pslibrary's, regenerated with an added f projector that was set by agreement with VASP.", "Tm's empty 4f level may really lie below the conduction band, and narrow the gap.", "The gap in r²SCAN is usually too narrow, unless a real 4f level lies inside it."], "caution": "Some of these results are doubtful; see the notes after them.", "values": {"conductivity_W_per_m_K": null}, "structure": {"cell": {"a": 10.71, "b": 6.21, "c": 4.88}, "sites": [["Li", "4a", 0, 0, 0], ["Tm", "4c", 0.2232, 0.25, 0.4761], ["Si", "4c", 0.413, 0.25, 0.9138], ["O", "4c", 0.052, 0.25, 0.7166], ["O", "4c", 0.4037, 0.25, 0.2423], ["O", "8d", 0.1621, 0.5455, 0.2706]], "relaxed_in": "r²SCAN", "starting_structure": "a calculated one from the Materials Project"}, "ground_state": {"method": "r²SCAN", "program": "our DFT code", "energy_above_hull_meV_per_atom": 9, "magnetic_order_without_4f_moments": "none"}, "notes_on_the_results": {"notes": ["The conductivity isn't settled, since at 600 K the calculated widths of its phonons are on average 31.9% of their frequencies, counting none as over 100%, and we trust this perturbation theory only up to 8%. Without four-phonon scattering, whose calculated rates are unsure once they are so high, the mean width would be 10.0%. The fitted force constants give no imaginary phonon.", "The solution itself came to 1.14 W/(m K), as a mean over directions. That and the figures below may be far off, and count as no values. In our tests, crystals that were too anharmonic mostly came out at 0.4 to 0.9 times their measured conductivities, but CuI at 4 times. The force constants were fitted to the forces in 50 randomly displaced supercells, with Born charges found by perturbation theory in our DFT code with r²SCAN.", "By direction, the solution came to 1.10 W/(m K) along a, 1.27 along b and 1.07 along c.", "The heat capacity is 3.20 MJ/(m³ K). In displacements as large as classical thermal motion's, the cubic forces are 20% of the harmonic ones. The strongest bonds set that figure, which says little of a loosely held atom. Over all the modes, most of which carry little heat, the phonons' widths are on average 31.9% of their frequencies, and would be 10.0% without four-phonon scattering. Four-phonon collisions make 34% of the scattering of those that carry the heat.", "Half of the heat is carried by phonons below 58 cm⁻¹, and nine tenths below 942, in a spectrum that reaches 1074 and whose widest gap runs from 646 to 816. Half is carried by free paths of over 3.3 nm, in modes that hold 0.60% of the heat capacity. Half is carried by phonons that are faster than 2.6 km/s, and half by those that live longer than 1.1 ps. These medians follow whichever modes still carry the heat, so more scattering can raise them.", "By frequency, in steps of 200 cm⁻¹ from zero, the shares of the heat are 65, 6, 6, 3, 15 and 6%. By branch, counted from the lowest at each wavevector, the first 6 carry 17, 28, 12, 4, 1 and 0%, and the other 78 together 37%.", "These are the 8 modes with the largest shares of the heat on this mesh of 189 wavevectors, each with its number of equivalent wavevectors, its frequency, speed and lifetime, and their joint share: branch 3 at q = (0, 1/7, 0), ×2, 46 cm⁻¹, 5.7 km/s, 4.1 ps, 5.4%; branch 2 at q = (0, 1/7, 0), ×2, 25 cm⁻¹, 3.2 km/s, 12 ps, 4.8%; branch 2 at q = (1/3, 1/7, 0), ×4, 39 cm⁻¹, 2.6 km/s, 7.1 ps, 4.4%; branch 2 at q = (1/3, 0, 0), ×2, 33 cm⁻¹, 3.0 km/s, 6.3 ps, 3.6%; branch 2 at q = (1/3, 0, 1/9), ×4, 40 cm⁻¹, 2.8 km/s, 3.8 ps, 2.9%; branch 3 at q = (0, 0, 1/9), ×2, 42 cm⁻¹, 5.1 km/s, 2.6 ps, 2.8%; branch 2 at q = (0, 1/7, 1/9), ×4, 35 cm⁻¹, 3.1 km/s, 3.8 ps, 2.7%; branch 1 at q = (1/3, 1/7, 1/9), ×8, 45 cm⁻¹, 2.7 km/s, 2.2 ps, 2.5%. The modes nearest Γ also stand for the longer waves that the mesh misses, so their shares, and those of the lowest frequencies, depend on the mesh. The four-phonon rates are sampled at random, so the lifetime and share of a mode that is scattered mostly that way can be far off.", "It would be 35% higher without four-phonon scattering, 1% higher with one isotope of each element, and the same by relaxation times. Tunnelling between modes gives 55% of it, or 0.63 W/(m K), which is left out of the shares of the heat above. Our own correction for the longest sound waves, which phono3py's mesh samples poorly, gives 7% of the conductivity. In grains of 100 nm, whose walls scatter every phonon, it is 1.10 W/(m K), or 96% as much. That includes 0.63 W/(m K) of tunnelling, which was calculated again with the walls' scattering added to the modes' widths. Of the heat in those grains, tunnelling aside, half is carried below 63 cm⁻¹ and nine tenths below 948, and the lowest three branches carry 53%. With tunnelling, the conductivity within such a grain is 1.06 W/(m K) along a, 1.20 along b and 1.04 along c. Tunnelling isn't calculated again for the mean values without four-phonon scattering and with one isotope of each element, but is held at 0.63 W/(m K).", "By the fitted force constants, the lowest optical mode at Γ is 71 cm⁻¹, moving the atoms mostly along c, with 77% of its kinetic energy on Tm and 17% on O (12% on O3); and the lowest mode of the waves that double the cell, at q = (1/2, 0, 0), is 43 cm⁻¹, moving the atoms mostly along c, with 70% of its kinetic energy on Tm and 20% on O (11% on O3). A mode can be low because its atoms are heavy, so these shares needn't show which atom is held most loosely.", "At 600 K its phonons are strongly damped. Heat then also shifts their frequencies, which is left out, and can change the value by a third or more. The widths and the four-phonon share may be too high, and the conductivity too low, since the crystal has stiff bonds, with phonons up to 1074 cm⁻¹, and where such bonds swing, as in a molecular ion, this method can overstate four-phonon scattering. The 4f levels of Tm, which scatter phonons and hold heat in a real crystal, are left out.", "A separate calculation of its harmonic spectrum, by frozen waves, found no imaginary mode at its own wavevectors.", "The remaining notes are on the crystal's structure and ground state.", "The crystal lies 9 meV per atom above another structure of this formula, one built by analogy with a form of LiYSiO₄, in space group P2_1/c."]}, "run_times": {"this_property": ["Drawing of randomly displaced supercells: 2 s on 4 vCPUs (AMD EPYC).", "Our DFT code, r²SCAN single point, 54 runs: from 8 s (84 atoms, 4 k-points) to 24 s (140 atoms, 6 k-points) on 16 vCPUs (AMD EPYC), summing to 13 min.", "Our DFT code, r²SCAN DFPT permittivity and Born charges with their ground state (28 atoms, 36 k-points): 96 s on 16 vCPUs (AMD EPYC).", "phono3py and FourPhonon, phonon Boltzmann transport with three-phonon scattering and randomly sampled four-phonon processes, after a fit of force constants to given forces (28 atoms, 189 three-phonon q-points): 4.3 min on 16 vCPUs (AMD EPYC).", "Together these used 5.0 vCPU-hours."]}}